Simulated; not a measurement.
{"formula": "Mg2(BO3)F", "space_group": "Pnma", "property": "lattice thermal conductivity", "of": {"temperature_K": 300}, "method": {"name": "the phonons' Boltzmann equation with three-phonon, four-phonon and isotope scattering, and wave-like tunnelling between branches, on forces from r²SCAN", "program": "The DFT code, phono3py 4.13 and FourPhonon 1.3, with our own scripts for the force constants", "known_error": "In our test of r²SCAN near 300 K on 44 crystals that are bonded in three dimensions, it lay typically 13% above single crystals' measured values and 50% above polycrystals', and one in ten was off by a factor of 2."}, "notes": ["The conductivity is a mean over directions, for the perfect lattice as it is at 0 K, whether or not that survives to this temperature.", "The force constants were fitted to the forces in 50 randomly displaced supercells, with Born charges found by perturbation theory with r²SCAN.", "The strongest bonds set the cubic forces' share, which says little of a loosely held atom.", "The carriers' medians are weighted by the heat that each mode carries, and that of the free path needn't be the product of the other two. These medians follow whichever modes still carry the heat, so more scattering can raise them.", "Branches are counted from the lowest at each wavevector.", "The phonons' mesh has 325 wavevectors, and a listed mode's share of the heat is that of all its equivalent wavevectors together. The modes nearest Γ also stand for the longer waves that the mesh misses, so their shares, and those of the lowest frequencies, depend on the mesh.", "Tunnelling between branches is in the conductivity, and is left out of the shares of the heat and of the medians.", "The grains' walls are taken to scatter every phonon. The values by axis within one grain have the bulk crystal's tunnelling.", "An element's sites are numbered in the order in which the structure lists them.", "Wavevectors q are in the reciprocal axes of the conventional cell.", "The remaining notes are on the crystal's structure and ground state.", "The gap in r²SCAN is typically 20 to 30% too narrow, by our tests."], "structure": {"cell": {"a": 9.328, "b": 3.091, "c": 9.41}, "sites": [["Mg", "4c", 0.1017, 0.25, 0.1813], ["Mg", "4c", 0.1345, 0.25, 0.57], ["B", "4c", 0.173, 0.25, 0.87], ["O", "4c", 0.0285, 0.25, 0.8571], ["O", "4c", 0.2387, 0.25, 0.0025], ["O", "4c", 0.2569, 0.25, 0.7483], ["F", "4c", 0.0081, 0.25, 0.39]], "relaxed_in": "r²SCAN", "starting_structure": "a measured one from the Crystallography Open Database"}, "values": {"conductivity_W_per_m_K": 9.5, "conductivity_by_axis_W_per_m_K": {"a": 8.4, "b": 13, "c": 7.4}, "isotopically_pure_conductivity_W_per_m_K": 9.7, "conductivity_in_100_nm_grains_W_per_m_K": 7.2, "conductivity_by_axis_within_one_100_nm_grain_W_per_m_K": {"a": 6.1, "b": 10, "c": 5.4}, "frequency_below_which_heat_is_carried_in_100_nm_grains_cm-1": {"50%": 145, "90%": 291}, "percent_of_heat_by_the_lowest_three_branches_in_100_nm_grains": 42, "lattice_thermal_diffusivity_mm2_per_s": 3.3, "isochoric_heat_capacity_MJ_per_m3_K": 2.85, "heat_carriers": {"median_free_path_nm": 19, "median_speed_km_per_s": 3.9, "median_lifetime_ps": 4.3, "percent_of_heat_capacity_that_carries_half_the_heat": 1.5}, "frequency_below_which_heat_is_carried_cm-1": {"50%": 110, "90%": 264}, "percent_of_heat_by_frequency_cm-1": {"0 to 50": 11, "50 to 100": 33, "100 to 150": 19, "150 to 200": 15, "200 to 250": 10, "250 to 300": 5, "300 to 350": 3, "over 350": 4}, "percent_of_heat_by_branch": {"1": 20, "2": 17, "3": 17, "4": 4, "5": 4, "6": 3, "7 to 84": 34}, "modes_that_carry_the_most_heat": [{"branch": 3, "at": "q = (1/5, 0, 0)", "equivalent_wavevectors": 2, "frequency_cm-1": 68, "speed_km_per_s": 9.2, "lifetime_ps": 22, "percent_of_heat": 3.5}, {"branch": 2, "at": "q = (1/5, 1/13, 0)", "equivalent_wavevectors": 4, "frequency_cm-1": 59, "speed_km_per_s": 5.2, "lifetime_ps": 28, "percent_of_heat": 2.7}, {"branch": 1, "at": "q = (0, 1/13, 0)", "equivalent_wavevectors": 2, "frequency_cm-1": 28, "speed_km_per_s": 3.5, "lifetime_ps": 95, "percent_of_heat": 2.6}, {"branch": 1, "at": "q = (0, 0, 1/5)", "equivalent_wavevectors": 2, "frequency_cm-1": 24, "speed_km_per_s": 3.4, "lifetime_ps": 120, "percent_of_heat": 2.5}, {"branch": 3, "at": "q = (0, 1/13, 1/5)", "equivalent_wavevectors": 4, "frequency_cm-1": 84, "speed_km_per_s": 7.5, "lifetime_ps": 11, "percent_of_heat": 2.1}, {"branch": 2, "at": "q = (1/5, 1/13, 1/5)", "equivalent_wavevectors": 8, "frequency_cm-1": 66, "speed_km_per_s": 5.2, "lifetime_ps": 12, "percent_of_heat": 2.0}, {"branch": 2, "at": "q = (1/5, 0, 1/5)", "equivalent_wavevectors": 4, "frequency_cm-1": 58, "speed_km_per_s": 5.5, "lifetime_ps": 19, "percent_of_heat": 1.9}, {"branch": 3, "at": "q = (0, 1/13, 0)", "equivalent_wavevectors": 2, "frequency_cm-1": 68, "speed_km_per_s": 8.0, "lifetime_ps": 13, "percent_of_heat": 1.8}], "heat_capacity_weighted_anharmonic_linewidth_percent_of_frequency": 1.5, "cubic_forces_at_classical_thermal_displacements_percent_of_harmonic": 14, "four_phonon_percent_of_heat_carrying_phonons_scattering": 7, "tunnelling_percent_of_conductivity": 8}, "ground_state": {"method": "r²SCAN", "program": "dft", "energy_above_hull_meV_per_atom": 4, "magnetic_order": "none"}, "notes_on_the_results": {"notes": ["The conductivity would be 8% higher without four-phonon scattering, and 1% lower in the relaxation-time approximation.", "Our own correction for the longest sound waves, which phono3py's mesh samples poorly, gives 11% of the conductivity.", "Tunnelling isn't calculated again for the mean values without four-phonon scattering, with one isotope of each element and in grains, but is held at 0.77 W/(m K).", "By the fitted force constants, the lowest optical mode at Γ is 101 cm⁻¹, moving the atoms mostly along b, with 55% of its kinetic energy on O (21% on O3 and 21% on O1) and 43% on Mg (31% on Mg1 and 13% on Mg2); and the lowest mode of the waves that double the cell, at q = (0, 0, 1/2), is 60 cm⁻¹, moving the atoms mostly along b, with 41% of its kinetic energy on Mg (21% on Mg2 and 20% on Mg1), 40% on O (14% on O2 and 14% on O3) and 12% on F.", "A separate calculation of its harmonic spectrum, by frozen waves, found no imaginary mode at its own wavevectors."]}, "run_times": {"this_property": ["Drawing of randomly displaced supercells: 2 s on 4 vCPUs (AMD EPYC).", "r²SCAN single point, 54 runs: from 10 s (112 atoms, 4 k-points) to 32 s (140 atoms, 2×2×2 k-mesh) on 16 vCPUs (AMD EPYC), summing to 14 min.", "r²SCAN DFPT permittivity and Born charges with their ground state (28 atoms, 32 k-points, further k-points of its own for the field's response): 15 s on 16 vCPUs (AMD EPYC).", "phono3py and FourPhonon, phonon Boltzmann transport with three-phonon scattering and randomly sampled four-phonon processes, after a fit of force constants to given forces (28 atoms, 325 three-phonon q-points): 7.1 min on 16 vCPUs (AMD EPYC).", "Together these used 5.8 vCPU-hours."]}}